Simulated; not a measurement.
{"formula": "Co3Ga", "space_group": "P6_3/mmc", "property": "relaxed structure and formation energy", "method": {"name": "r²SCAN", "program": "dft", "known_error": "On magnetic metals in our tests, it missed measured formation enthalpies by 0.08 eV per atom and volumes by 2% on average. Its competing phases and elements may have used any of our builds. Put on one zero, their energies agreed within 0.13 meV per atom in nine of ten, but about one magnetic run in fifty ended in another state."}, "notes": ["A learned potential took the relaxation's first steps, and DFT finished it. No distortion of lower symmetry was looked for, except any that an order of spins or orbitals brings, so the crystal may be unstable against one.", "The hull is built from a list of measured and predicted phases of these elements, in the same method. Most of those were relaxed by a learned potential and then loosely by DFT, which in a few left the potential's cell as it was.", "In our tests the cohesive energies of 22 transition metals missed by 0.4 eV per atom on average, and a compound carries its elements' errors in proportion.", "The states at the Fermi level are averaged over about 0.1 eV.", "The formation energy is relative to ferromagnetic fcc Co (lower in r²SCAN than its usual form) and α-Ga.", "The relaxed crystal is itself among the listed phases, one from the Materials Project.", "r²SCAN puts the magnetic metals Cr, Fe and Co too low in energy beside many of their compounds, so one that has been made can seem unstable, most of all where that element is among its competing phases. In our tests, the formation energies of CoSb, Co₂P, Zr₂Co, HfCo₂, FeGe, FeSi and Cr₃Si lay about 0.1 to 0.2 eV per atom above measured ones, but those of Pt's alloys with Cr or Fe (CrPt₃, FePt, FePt₃ and Fe₃Pt) lay about as far below.", "r²SCAN can give a metal moments that are too large, or that the real one lacks, and can choose the wrong order."], "structure": {"cell": {"a": 5.035, "c": 4.147}, "sites": [["Co", "6h", 0.8343, 0.6686, 0.25], ["Ga", "2c", "1/3", "2/3", 0.25]], "relaxed_in": "r²SCAN", "before_relaxation": {"source": "a calculated one from the Materials Project", "space_group": "P6_3/mmc", "cell": {"a": 5.086, "c": 4.111}, "sites": [["Co", "6h", 0.8343, 0.6686, 0.25], ["Ga", "2c", "1/3", "2/3", 0.25]]}}, "values": {"formation_energy_eV_per_atom": -0.012, "energy_above_hull_meV_per_atom": 82, "cohesive_energy_eV_per_atom": 4.27, "band_gap_eV": 0.0, "states_at_fermi_level_per_eV_per_atom": 1.18, "unenhanced_sommerfeld_coefficient_mJ_per_K2_per_mol_of_atoms": 2.78, "density_g_per_cm3": 8.99, "volume_Å3_per_atom": 11.38, "magnetic_order": "ferromagnetic", "kind_of_order_is_decided_in_this_method": true, "net_moment_μB_per_formula_unit": 4.98, "dimensions_of_bonding": 3, "is_polar": false, "nearest_neighbours_Å": {"Co–Co": 2.5, "Co–Ga": 2.52}, "neighbours": {"Co": "8 Co (2 at 2.50 and 6 at 2.53 Å) and 4 Ga (2 at 2.52 and 2 at 2.54 Å) [anticuboctahedron]", "Ga": "12 Co (6 at 2.52 and 6 at 2.54 Å) [anticuboctahedron]"}, "shortest_distances_of_other_pairs_Å": {"Ga–Ga": 3.57}, "lowest_mixture_of_other_formulas": [{"formula": "CoGa", "space_group": "Pm-3m", "share_of_atoms": 0.5, "formation_energy_eV_per_atom": -0.189, "structure_is_from": "the Materials Project"}, {"formula": "Co", "share_of_atoms": 0.5}], "energy_above_that_mixture_meV_per_atom": 82, "lower_form_from_the_search_of_magnetic_orders": {"space_group": "Cmcm", "cell": {"a": 4.952, "b": 8.883, "c": 4.152}, "sites": [["Co", "4c", 0, 0.1655, 0.25], ["Co", "8g", 0.2495, 0.9178, 0.25], ["Ga", "4c", 0, 0.6687, 0.25]]}}, "notes_on_the_results": {"notes": ["The search of magnetic orders also led to another form, with space group Cmcm and 11.41 Å³ per atom, which is 3 meV per atom lower. That form is ferromagnetic, with moments of up to 1.79 μB within atomic spheres.", "Neighbours in that form: Co1 has 4 Ga (2 at 2.48 and 2 at 2.55 Å) and 8 Co (2 at 2.52, 4 at 2.53 and 2 at 2.56 Å) [anticuboctahedron]. Co2 has 8 Co at 2.47 to 2.56 Å and 4 Ga (1 at 2.53, 2 at 2.54 and 1 at 2.55 Å) [anticuboctahedron]. Ga has 12 Co at 2.48 to 2.55 Å [anticuboctahedron]. The shortest Ga–Ga distance is 3.54 Å.", "The other values and the later notes are of the crystal, and not of that form.", "Another structure of this formula, one built by analogy with a form of Fe₃Ga, in space group Fm-3m, lies 71 meV per atom below the crystal. That structure has a formation energy of −0.083 eV per atom and 11.4 Å³ per atom, and is listed with 4 atoms in its primitive cell. On its own mesh of k-points, that structure's gap is zero in r²SCAN."]}, "run_times": {"relaxation_and_ground_state": ["The learned potential PET-OMat, first guess at the structure, which DFT may not use (8 atoms): 10 s on 4 vCPUs (Intel Xeon).", "r²SCAN single point, 8 runs: from 4 s (8 atoms, 640 k-points, light settings) to 98 s (16 atoms, 600 k-points, spin-polarised) on 4 vCPUs, summing to 4.2 min.", "r²SCAN single point, 7 runs (spin-polarised): from 4 s (8 atoms, 768 k-points, light settings) to 33 s (16 atoms, 320 k-points, light settings) on 16 vCPUs, summing to 1.9 min.", "r²SCAN single point (16 atoms, 384 k-points, spin-polarised, light settings): 4 s on one H100 GPU.", "r²SCAN relaxation, 2 runs (spin-polarised, 7 steps): 9 s (8 atoms, 576 k-points) and 57 s (16 atoms, 448 k-points) on 16 vCPUs (AMD EPYC).", "r²SCAN relaxation, 2 runs (spin-polarised, 7 steps): 48 s (8 atoms, 576 k-points) and 75 s (16 atoms, 210 k-points) on 4 vCPUs.", "r²SCAN relaxation (16 atoms, 210 k-points, spin-polarised, 7 steps): 5 s on one H100 GPU.", "r²SCAN single point, with its SCF unconverged (8 atoms, 640 k-points, spin-polarised, light settings): 4.7 min on 4 vCPUs (Intel Xeon 6975P-C).", "r²SCAN single point (8 atoms, 640 k-points, spin-polarised, light settings): 67 s on 16 vCPUs (AMD EPYC).", "r²SCAN single point with band energies (8 atoms, 1,200 k-points, bands at 209 k-points, spin-polarised): 38 s on 4 vCPUs (Intel Xeon Platinum 8488C).", "Together these used 1.9 vCPU-hours and 9 s of an H100."]}}